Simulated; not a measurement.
{"formula": "Sr2ZnN2", "space_group": "I4/mmm", "property": "surface energy and band edges", "of": {"face": "(0 0 1)", "termination": "Sr, with N at 0.20 Å beneath it as cut"}, "method": {"name": "r²SCAN on a slab, with HSE06 for the band edges that are marked so", "program": "dft", "known_error": "In our tests on ten faces, ionisation energies were on average 0.4 eV off in HSE06 and 0.8 in r²SCAN, and up to 1.1 and 1.7 too low (MgO), and seven faces' affinities 0.3 and 0.4 eV off on average, and up to 0.9 and 1.2; the surface energy is untested."}, "notes": ["The band edges are the crystal's own, and leave out the face's states in the gap.", "The cut breaks 13.5 Sr–N (2.54 Å) bonds per nm², for the two new faces together.", "The slab is bare and stoichiometric. A learned potential (PET-OMat) chose its cut and starting positions, from which r²SCAN relaxed it, with its middle held. A reconstruction may have been missed.", "The remaining notes are on the crystal's structure and ground state.", "The gap in r²SCAN is typically 20 to 30% too narrow, by our tests."], "caution": "Some of these results are doubtful; see the notes after them.", "values": {"surface_energy_J_per_m2": 0.81, "ionisation_energy_eV": 1.66, "electron_affinity_eV": 0.52, "ionisation_energy_hse06_eV": 2.13, "electron_affinity_hse06_eV": 0.46, "gap_at_face_eV": 0.43, "empty_surface_states_below_conduction_bottom_eV": 0.7, "tensile_surface_stress_averaged_over_directions_N_per_m": 2.6, "outer_atoms_move_out_from_slab_middle_A": {"Sr": 0.04}}, "structure": {"cell": {"a": 3.853, "c": 12.773}, "sites": [["Sr", "4e", 0, 0, 0.3415], ["Zn", "2a", 0, 0, 0], ["N", "4e", 0, 0, 0.1425]], "relaxed_in": "r²SCAN", "starting_structure": "a measured one from the Crystallography Open Database", "slab": {"atoms": 15, "thickness_A": 19.2, "surface_cell": {"a": 3.85, "b": 3.85, "gamma": 90.0}}}, "ground_state": {"method": "r²SCAN", "program": "dft", "energy_above_hull_meV_per_atom": 0, "magnetic_order": "none"}, "notes_on_the_results": {"notes": ["The ionisation energy lies outside the usual range, so it may be wrong.", "The lowest of the face's empty states lies only 1.22 eV under the vacuum level, and so may reach well outside the face."]}, "run_times": {"this_property": ["The learned potential PET-OMat, first guess at the structure, which DFT may not use (5 atoms): 8 s on 4 vCPUs (Intel Xeon).", "The learned potential PET-OMat, screening and relaxations of candidate slabs, 3 runs (at most 128 atoms): from 23 s (1 face) to 3.5 min (13 faces) on 16 vCPUs (AMD EPYC), summing to 4.4 min.", "r²SCAN relaxation in a fixed cell, 4 runs (cell with vacuum): from 12 s (30 atoms, 9 k-points, 4 steps) to 20 s (30 atoms, 36 k-points, 6 steps) on 16 vCPUs (AMD EPYC), summing to 59 s.", "r²SCAN relaxation in a fixed cell, 2 runs (cell with vacuum): 13 s (10 atoms, 25 k-points, 4 steps) and 16 s (15 atoms, 36 k-points, 2 steps) on 4 vCPUs (AMD EPYC).", "r²SCAN single point, 9 runs: from 7 s (5 atoms, 144 k-points) to 30 s (30 atoms, 16 k-points, cell with vacuum) on 4 vCPUs (AMD EPYC), summing to 2.3 min.", "r²SCAN single point, 3 runs (cell with vacuum): from 14 s (20 atoms, 64 k-points) to 26 s (30 atoms, 64 k-points) on 16 vCPUs (AMD EPYC), summing to 56 s.", "r²SCAN single point with band energies, 3 runs (cell with vacuum): from 11 s (15 atoms, 64 k-points, bands at 23 k-points) to 33 s (30 atoms, 64 k-points, bands at 32 k-points) on 16 vCPUs (AMD EPYC), summing to 77 s.", "r²SCAN single point with band energies, 2 runs (5 atoms, bands at 1 k-point): 4 s (64 k-points) and 5 s (147 k-points) on 4 vCPUs (AMD EPYC).", "HSE06 single point with band energies (5 atoms, 147 k-points, bands at 3 k-points): 9 s on 16 vCPUs (AMD EPYC).", "HSE06 single point, 3 runs (cell with vacuum): from 25 s (10 atoms, 25 k-points) to 5.7 min (20 atoms, 15 k-points) on 16 vCPUs (AMD EPYC), summing to 9.8 min.", "Together these used 4.9 vCPU-hours.", "These runs were for 3 cuts of its faces together."]}}